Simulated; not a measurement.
{"formula": "CaHPO4·2H2O", "space_group": "Cc", "property": "one free layer's structure and bands, and the energy to peel it off the crystal", "method": {"name": "r²SCAN+rVV10, with HSE06 for the gap that is marked so", "program": "dft", "known_error": "In our tests its exfoliation energies lay within the wide scatter of measurements for three crystals and 35% under the one measurement for a fourth, the gaps of 11 monolayers were on average a fifth narrower than tunnelling spectra give on a substrate (which itself narrows them), and the ionisation energies of three dichalcogenides were within 0.15 eV of the usual values on a substrate, so that with the narrow gaps their affinities came out 0.4 to 0.6 eV too large, while wide-gap BN's ionisation energy was 1.5 eV too small. Those tests were all without HSE06."}, "notes": ["Energies are for each Å² that the layer has in the crystal.", "The layers touch through hydrogen atoms and may be held by hydrogen bonds, which hold none of the crystals in our tests.", "Here k is in the reciprocal vectors of the layer's cell.", "The layer's values leave out spin–orbit coupling.", "The shortest contact between the crystal's layers is H–O.", "The layer was relaxed with about 14 Å of vacuum between its images, keeping its symmetry, and wasn't tested for distortions or unstable vibrations. Its cell is converged to about 0.3% by its stress, with any steps made between relaxations in fixed cells.", "The space group and the ground state are the bulk crystal's, as are the sizes of the errors in the later notes, though their warnings about the method hold for the layer too.", "The remaining notes are on the crystal's structure and ground state.", "The gap in r²SCAN+rVV10 is typically 20 to 30% too narrow, by our tests."], "caution": "Some of these results are doubtful; see the notes after them.", "structure": {"free_layer": {"layer_group_in_its_standard_setting": "p11a", "cell": {"a": 5.671, "b": 5.893, "gamma": 114.91}, "columns": ["element", "x", "y", "height_Å"], "atoms": [["Ca", 0.9763, 0.4918, -1.182], ["Ca", 0.9763, 0.9918, 1.182], ["H", 0.8475, 0.6751, -3.623], ["H", 0.2184, 0.3496, -3.277], ["H", 0.988, 0.098, -2.986], ["H", 0.6762, 0.7414, -2.589], ["H", 0.3904, 0.2935, -1.19], ["H", 0.3904, 0.7935, 1.19], ["H", 0.6762, 0.2414, 2.589], ["H", 0.988, 0.598, 2.986], ["H", 0.2184, 0.8496, 3.277], ["H", 0.8475, 0.1751, 3.623], ["P", 0.475, 0.9711, -1.169], ["P", 0.475, 0.4711, 1.169], ["O", 0.0334, 0.2758, -3.127], ["O", 0.8535, 0.747, -2.752], ["O", 0.4113, 0.7704, -2.232], ["O", 0.474, 0.2199, -1.833], ["O", 0.7456, 0.057, -0.573], ["O", 0.2609, 0.8817, -0.094], ["O", 0.2609, 0.3817, 0.094], ["O", 0.7456, 0.557, 0.573], ["O", 0.474, 0.7199, 1.833], ["O", 0.4113, 0.2704, 2.232], ["O", 0.8535, 0.247, 2.752], ["O", 0.0334, 0.7758, 3.127]], "relaxed_in": "r²SCAN+rVV10"}, "bulk_crystal": {"cell": {"a": 6.279, "b": 15.057, "c": 5.773, "beta": 119.43}, "sites": [["Ca", "4a", 0, 0.171, 0], ["H", "4a", 0.0973, 0.4341, 0.0972], ["H", "4a", 0.2435, 0.0867, 0.5341], ["H", "4a", 0.2494, 0.0079, 0.3588], ["H", "4a", 0.2663, 0.4874, 0.753], ["H", "4a", 0.2919, 0.3296, 0.8895], ["P", "4a", 0.4823, 0.1771, 0.9857], ["O", "4a", 0.0731, 0.2822, 0.3099], ["O", "4a", 0.2199, 0.3683, 0.7276], ["O", "4a", 0.2475, 0.0732, 0.3688], ["O", "4a", 0.2622, 0.4482, 0.2377], ["O", "4a", 0.2879, 0.1059, 0.8517], ["O", "4a", 0.387, 0.2472, 0.1061]], "relaxed_in": "r²SCAN+rVV10", "starting_structure": "a measured one, of the deuterated compound, from the Crystallography Open Database"}}, "values": {"exfoliation_energy_meV_per_Å2": 40.5, "exfoliation_energy_meV_per_atom": 49, "exfoliation_energy_without_relaxing_the_layer_meV_per_Å2": 63.0, "layer_band_gap_eV": 5.63, "layer_gap_is_direct": null, "layer_least_direct_gap_eV": 5.64, "layer_least_direct_gap_at": "Γ", "layer_band_gap_hse06_eV": 6.42, "layer_ionisation_energy_eV": 6.51, "layer_electron_affinity_eV": 0.88, "layer_magnetic_order": "none", "layer_thickness_between_outermost_nuclei_Å": 7.25, "layer_strain_when_freed_percent": {"least": -3.5, "greatest": -0.5}, "layer_spacing_in_the_crystal_Å": 7.53, "shortest_contact_between_layers_Å": 1.73}, "ground_state": {"method": "r²SCAN+rVV10", "program": "dft", "energy_above_hull_meV_per_atom": 0, "magnetic_order": "none"}, "notes_on_the_results": {"notes": ["The layer changes its shape when it's freed, with atoms moving by up to 1.3 Å.", "The layer's gap comes out indirect, with its valence top at a point near k = (0.08, 0.06) and its conduction bottom at Γ, but by under 0.1 eV, too little for the method to settle.", "In HSE06, by the DFT code, at the same positions and without spin–orbit coupling, the layer's gap is 6.42 eV, direct or nearly so. The crystal's gap in HSE06 is 7.41 eV.", "The lowest empty level lies so near the vacuum's that it may be a diffuse state, which spreads out from the layer's faces. Its depth, and so the gap and the affinity, can depend much on the functional."]}, "run_times": {"this_property": ["r²SCAN+rVV10 single point, 8 runs (26 atoms, 4×4×4 k-mesh): 7 to 11 s each on 16 vCPUs (AMD EPYC), summing to 75 s.", "r²SCAN+rVV10 single point, 2 runs (26 atoms, 16 k-points, cell with vacuum): 25 to 27 s each on 4 vCPUs (AMD EPYC).", "r²SCAN+rVV10 relaxation in a fixed cell, 9 runs (26 atoms): from 12 s (16 k-points, cell with vacuum, 3 steps) to 27 s (16 k-points, cell with vacuum, 12 steps) on 16 vCPUs (AMD EPYC), summing to 3.0 min.", "r²SCAN+rVV10 single point with band energies, 2 runs (26 atoms, 16 k-points, cell with vacuum): 17 s (bands at 23 k-points) and 40 s (bands at 79 k-points) on 16 vCPUs (AMD EPYC).", "HSE06 single point with band energies (26 atoms, 12 k-points, bands at 1 k-point, cell with vacuum): 24 s on 32 vCPUs (AMD EPYC).", "HSE06 single point with band energies (26 atoms, 24 k-points, bands at 1 k-point): 23 s on 16 vCPUs (AMD EPYC).", "Together these used 1.8 vCPU-hours."]}}